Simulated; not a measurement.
{"formula": "Ba4Ta3VO12", "space_group": "Im-3m", "property": "magnetic ordering temperature, exchange couplings and magnons", "method": {"name": "r²SCAN linear response, with a classical Monte Carlo", "program": "The DFT code and UppASD 6.0.2"}, "notes": ["The spins are turned slightly, with all the electrons free to relax, and the energy is mapped on E = −Σ J e·e over pairs of unit vectors, so a positive J favours parallel spins.", "The response leaves out the U with which the crystal was relaxed.", "The Curie–Weiss temperature is much rougher than an ordering temperature, and can have the wrong sign where couplings compete.", "A coupling's neighbours are the number of such pairs that an atom of its first site has, on average.", "The values leave out spin–orbit coupling.", "The remaining notes are on the crystal's structure and ground state.", "r²SCAN+U can choose the wrong magnetic order, or give one to a crystal that really has none."], "caution": "Some of these results are doubtful; see the notes after them.", "structure": {"cell": {"a": 8.18}, "sites": [["Ba", "8c", 0.25, 0.25, 0.25], ["Ta", "6b", 0, 0.5, 0.5], ["V", "2a", 0, 0, 0], ["O", "12d", 0.25, 0, 0.5], ["O", "12e", 0.2597, 0, 0]], "relaxed_in": "r²SCAN+U (U = 1 eV on V)", "starting_structure": "a calculated one from the Alexandria database"}, "values": {"curie_temperature_K": 317, "mean_field_temperature_K": 387, "curie_weiss_temperature_K": 387, "model_keeps_the_order": true, "magnon_bandwidth_meV": 160, "spin_wave_stiffness_meV_Å2": 1190, "exchange_stiffness_pJ_per_m": 3.5, "mean_spins_with_what_they_induce_μB": {"V": 2.0}, "chief_couplings": [{"pair": "V–V", "distance_Å": 7.08, "neighbours": 8, "J_meV": 1.3}, {"pair": "V–V", "distance_Å": 8.18, "neighbours": 6, "J_meV": 12.6}, {"pair": "V–V", "distance_Å": 11.57, "neighbours": 12, "J_meV": 1.4}]}, "ground_state": {"method": "r²SCAN+U", "program": "dft", "energy_above_hull_meV_per_atom": 29, "magnetic_order": "ferromagnetic"}, "notes_on_the_results": {"notes": ["An oxide or a halide without a gap is often a false metal, whose couplings can be far from the real crystal's.", "In this calculation it is a metal. The moment on Ta (0.12 μB) counts as induced, and not as a spin. Induced moments are by Hirshfeld's partitioning.", "All of one atom's couplings add up to: V +100 meV. The model fades them out between 12 and 24 Å, and each sum is of the faded ones, though the chief couplings are given whole.", "In the model this order is stable against every small turn, so no spiral, canting or other order lies lower.", "The magnons are from linear spin-wave theory without anisotropy. The higher magnons would be broadened by the electrons' spin flips.", "The response is on a k-mesh of 343 points, with a smearing of 0.1 eV.", "A metal's distant couplings converge slowly. In our test on 142 metals of up to 16 atoms, by the force theorem, a k-mesh 1.5 times as fine, with the couplings faded out by 36 Å, changed the mean-field temperature by a median 1%. It changed those stiffnesses and magnon speeds that we would give as values by a median 3%, and one in ten by over 14%, and it reversed the order's stability against small turns in 9 of the metals.", "The remaining notes are on the crystal's structure and ground state.", "The V ions lie on a symmetry axis and, by a rough count from the net moment, may have their d level partly filled. Uniform strains that split it led to no clearly lower state, but no run started from a Jahn–Teller distortion that alternates from ion to ion. So r²SCAN+U could have missed a gap that needs such a distortion, or an order of the orbitals or charges.", "The ground state's Fermi level lies about 0.6 eV above a gap of about 0.4 eV, with 1 electron between them for every 20 atoms.", "The crystal comes out as a metal with its U, which suits insulators: a U favours moments, and an order of charges or orbitals that would open a gap can be missed."]}, "run_times": {"this_property": ["r²SCAN single point (20 atoms, 4×4×4 k-mesh, spin-polarised, light settings): 15 s on 4 vCPUs (AMD EPYC).", "r²SCAN single point with exchange couplings (20 atoms, 7×7×7 k-mesh, spin-polarised): 14 min on 4 vCPUs (Intel Xeon).", "UppASD, classical Heisenberg Monte Carlo temperature scan with the model's ground state and spin waves (1 spin and 90 couplings per cell, supercells of some thousands of spins): 2.2 min on 2 vCPUs (AMD EPYC).", "Together these used 59 vCPU-minutes."]}}